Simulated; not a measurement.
{"formula": "C11H20AuClN2", "space_group": "C2/c", "property": "Mössbauer parameters", "of": {"nucleus": "197Au"}, "method": {"name": "r²SCAN+rVV10", "program": "dft", "known_error": "Those of linear gold(I) were 11 to 38% too small, and those of square-planar gold(III) up to 1.9 mm/s off, most of all where the measured one is near zero."}, "notes": ["Spin–orbit coupling is left out, which can move the gradients at and beside Au. In our tests it moved some heavy elements' by next to nothing, and Bi's in Bi₂Se₃ by over half.", "The line was fitted to shifts from −1.47 to +2.45 mm/s, so one outside that range may be further off.", "The remaining notes are on the crystal's structure and ground state.", "In a crystal of molecules, the gap in r²SCAN+rVV10 was typically 35 to 45% narrower than by G₀W₀ in our tests.", "With spin–orbit coupling a gap in r²SCAN+rVV10 is usually too narrow, so it needn't be nearer the real one than the gap without."], "values": {"sites": {"Au": {"isomer_shift_mm_per_s": null, "quadrupole_splitting_mm_per_s": -7.08, "Vzz_1e21_V_per_m2": -66.7, "asymmetry": 0.08, "Vzz_axis": "along b (towards a neighbouring C)"}}}, "structure": {"cell": {"a": 11.078, "b": 11.482, "c": 10.764, "beta": 106.64}, "sites": [["N", "8f", 0.09, 0.0257, 0.3243], ["H", "8f", 0.1127, 0.2125, 0.3431], ["H", "8f", 0.1102, 0.0177, 0.0752], ["H", "8f", 0.1083, 0.1532, 0.9948], ["H", "8f", 0.1295, 0.3828, 0.0581], ["H", "8f", 0.1311, 0.4385, 0.4436], ["H", "8f", 0.1894, 0.4496, 0.2117], ["H", "8f", 0.1855, 0.359, 0.5895], ["H", "8f", 0.2331, 0.1496, 0.532], ["H", "8f", 0.2488, 0.1039, 0.1087], ["H", "8f", 0.2335, 0.1744, 0.8299], ["Au", "4e", 0, 0.7817, 0.25], ["C", "4e", 0, 0.9543, 0.25], ["C", "8f", 0.0562, 0.1402, 0.2964], ["C", "8f", 0.1651, 0.0764, 0.0328], ["C", "8f", 0.2062, 0.0141, 0.9265], ["C", "8f", 0.2156, 0.4058, 0.1334], ["C", "8f", 0.2154, 0.4076, 0.5162], ["Cl", "4e", 0, 0.5825, 0.25]], "relaxed_in": "r²SCAN+rVV10", "starting_structure": "a measured one from the Crystallography Open Database"}, "ground_state": {"method": "r²SCAN+rVV10", "program": "dft", "energy_above_hull_meV_per_atom": 125, "magnetic_order": "none"}, "notes_on_the_results": {"notes": ["The parameters are for atoms at rest. Velocities are for the γ ray of 77.3 keV. The splitting has the sign of eQVzz, for the ground level's tabulated quadrupole moment Q of +547 mb (Stone, IAEA, INDC(NDS)-0833, 2021).", "At Au the isomer shift comes out as +4.17 mm/s.", "By Löwdin's projections in the DFT code, Au's d orbitals hold 9.58 electrons, and dxy + dx²−y² − (dxz + dyz)/2 − dz² is +0.33, with z along the axis of Vzz. These counts move charge from anions to cations, so they compare only between sites with like neighbours, and to about 0.03 electron. A positive imbalance makes Vzz more positive, but uneven p orbitals, which aren't counted, often outweigh it.", "The isomer shift is against a source in Pt, from the density at the nucleus by a straight line that is fitted to the measured shifts of 12 sites. It misses those by nearly a fifth of their range, so the shift isn't given as a value."]}, "run_times": {"this_property": ["r²SCAN+rVV10 single point with electric field gradients (70 atoms, 75 k-points): 2.0 min on 4 vCPUs (Intel Xeon).", "r²SCAN+rVV10 single point (70 atoms, 75 k-points): 26 s on 16 vCPUs (AMD EPYC).", "Together these used 15 vCPU-minutes."]}}